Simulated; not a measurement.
{"formula": "Ba4InGe3", "space_group": "Pmm2", "property": "magnetic ground state among collinear orders", "method": {"name": "r²SCAN", "program": "dft", "known_error": "On metals with no moment on V to Ni or in an f shell in our tests, it told rightly whether a magnet has a net moment or is an antiferromagnet in 4 of 7, gave moments to 7 of 18 that have no magnetic order, and made weak magnets' moments several times too large. Its competing phases and elements may have used any of our builds. Put on one zero, their energies agreed within 0.13 meV per atom in nine of ten, but about one magnetic run in fifty ended in another state."}, "notes": ["The moments are spins alone, and a site's is that within a sphere whose radius is about 0.4 of its atom's shortest bond.", "A label such as Ba2 counts that element's sites, in the structure's order."], "caution": "Some of these results are doubtful; see the notes after them.", "values": {"magnetic_order": "ferromagnetic", "kind_of_order_is_decided_in_this_method": false, "net_moment_μB_per_formula_unit": 0.48, "magnetisation_T": 0.02, "site_moments_μB": {"Ba2": 0.03, "Ba4": 0.07, "In": 0.06}, "spin_polarisation_at_fermi_level_percent": -44, "list_of_orders": [{"order": "parallel spins", "energy_meV_per_magnetic_atom": 0}, {"order": "no moments", "energy_meV_per_magnetic_atom": 6.0}]}, "structure": {"cell": {"a": 4.454, "b": 5.11, "c": 12.393}, "sites": [["Ba", "1a", 0, 0, 0], ["Ba", "1b", 0, 0.5, 0.4794], ["Ba", "1c", 0.5, 0, 0.2607], ["Ba", "1d", 0.5, 0.5, 0.7686], ["In", "1a", 0, 0, 0.6877], ["Ge", "1b", 0, 0.5, 0.1908], ["Ge", "1c", 0.5, 0, 0.5521], ["Ge", "1d", 0.5, 0.5, 0.0664]], "relaxed_in": "r²SCAN", "starting_structure": "a calculated one from the Alexandria database"}, "ground_state": {"method": "r²SCAN", "program": "dft", "energy_above_hull_meV_per_atom": 18}, "notes_on_the_results": {"notes": ["By their coarse meshes of k-points, the list's energies can be several meV off.", "The polarisation is averaged over about 0.1 eV, and is negative since it favours the minority spin.", "The magnetic order is undecided, since no order with opposed spins was tried. The values are for parallel spins. DFT often gives a metal weak moments that the real one lacks, so this one's may not be real.", "This is the lowest state found from two collinear starts. The list's distances and energies, per magnetic atom, are from rougher runs with fewer k-points, on the structure relaxed from parallel spins. With the two compared states relaxed and with the full k-points, the best other state lies 4.0 meV per magnetic atom higher. The atoms that count as magnetic here are half of the Ba and all of the In."]}}